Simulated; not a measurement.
{"material": "amorphous As₂₁Se₇₉", "family": "selector and phase-change alloys", "design": {"base": "Se", "second": "As", "second_percent": 21, "third": null, "third_percent": 0, "fourth": null, "fourth_percent": 0}, "nominal_atomic_percent": {"As": 21.0, "Se": 79.0}, "method": "A learned potential (a NEP) cooled 6 melts of about 100 atoms (starting temperature 1200 K) at 0.7 K/ps, under 0.3 GPa, and another, PET-MAD, annealed them. r²SCAN+rVV10 then relaxed each glass's atoms and volume at 0 K. The melts were cooled under a load, which was chosen to bring six trial glasses near their measured densities. So fast a quench leaves more disorder than a real glass has, and the composition may really crystallise or unmix. The cells were relaxed in r²SCAN+rVV10 at one k-point, without spin, first by VASP and then more tightly by our DFT code, which moved a cell's atoms by up to 1.40 Å. The density, the neighbours, the spectrum and HSE06's levels are our DFT code's, of the cells as it left them. The moduli, the formation energy and any dielectric constant are VASP's, of the cells as VASP had left them. A cell counts as relaxed if no force is over 0.15 eV/Å. A learned potential proposes how the ions follow a strain or a field, and directions in which it slides are pinned. That can leave one cell's modulus a fifth too high. The moduli are Voigt's averages, an upper bound. Neighbours are counted within 0.4 Å of the sum of their covalent radii but not across four-membered rings, and their means are over the atoms. The mean bond length averages each kind of bond's median. The formation energy is from the elements' crystals and molecules, whose runs had their own cutoff and k-meshes, with no correction. The electrons' responses are plain r²SCAN's. The spectrum is our DFT code's, of independent electrons on a 2×2×2 mesh, with the empty bands raised by HSE06's shift. Tauc's line is fitted where α is 100,000 to 400,000 per cm. The index is at 1550 nm, from that spectrum alone. The index leaves out the defects' absorption, below the Tauc gap or under 0.25 eV in r²SCAN. From that cut up to the foot of the range of Tauc's fit, or to 0.2 eV above the cut if that is higher, ε₂ is capped by a curve of Tauc's form, (1 − cut/E)², which is scaled to meet the spectrum there, so that ε₂ falls to zero with no step. That shape is a choice. The index's standard error holds the cut and the cap still. A nearly gapless cell's index can be a fifth from the others'. The gap between a cell's HSE06 levels is left out where its gap at Γ in r²SCAN+rVV10 is under 0.25 eV, as such a cell may have a lower state with spin. In plain r²SCAN the mean gap of the cells whose HSE06 gaps are given is 0.90 eV at Γ, but 0.77 eV on the spectrum's mesh, so a gap at Γ can overstate a cell's band gap.", "check_against_measurements": {"summary": "Against measurements on chalcogenide films and glasses, this method's mean error, and its root-mean-square error in a change, were: density 3% low and 4% (32 cases, and 1 with no value); Young's modulus 14% low and 20% (32 cases); index 7% high and 11% (18 cases); dielectric constant κ 4% high and 24% (8 cases, and 2 with no value); Tauc gap 22% low and 29% (27 cases). Over amorphous materials of all sorts, they were 1% high and 2% for 50 bond lengths, and 1% high and 13% for 53 coordination numbers. Between like materials the Tauc gap did no better than predicting no change. There were too few cases to judge dielectric constant κ. No formation energy or thermal conductivity was compared. The check didn't have the cap on the spectrum, or our DFT code's relaxation, spectra and levels, so the errors with those are untested.", "properties": {"density": {"bar": "met", "least_change_taken_as_resolved": "10%"}, "Young's modulus": {"bar": "missed, with an error in a change of 20%, against a bar of 13% and 44% for predicting no change", "least_change_taken_as_resolved": "22%"}, "refractive index": {"bar": "missed, with an error in a change of 11%, against a bar of 3.5% and 22% for predicting no change", "least_change_taken_as_resolved": "13%"}, "mean bond length": {"bar": "missed, with an error in a change of 2.7% among films, against a bar of 2% and 22% for predicting no change", "least_change_taken_as_resolved": "4%"}, "mean coordination number": {"bar": "missed, with an error in a change of 13% (15% among films), against a bar of 10% and 69% for predicting no change", "least_change_taken_as_resolved": "17%"}}, "failed": {"Tauc gap, between like materials": "an error in a change of 29%, against a bar of 9% and 24% for predicting no change"}}, "density_g_per_cm3": {"mean": 4.259, "standard_error": 0.024, "cells": 6}, "youngs_modulus_gpa": null, "refractive_index": {"mean": 2.709, "standard_error": 0.01, "cells": 6}, "static_dielectric_constant": {"mean": 8.811, "standard_error": 0.171, "cells": 3}, "tauc_gap_ev": {"mean": 1.507, "standard_error": 0.028, "cells": 6}, "mean_coordination": {"mean": 2.21, "standard_error": 0.006, "cells": 6}, "mean_bond_length_angstrom": {"mean": 2.394, "standard_error": 0.001, "cells": 6}, "formation_energy_ev_per_atom": {"mean": 0.03, "standard_error": 0.003, "cells": 6}, "reuss_lower_bound_on_youngs_modulus_gpa": null, "neighbours": {"As": {"Se": {"number": 3.0, "median_distance_angstrom": 2.423}}, "Se": {"As": {"number": 0.796, "median_distance_angstrom": 2.423}, "Se": {"number": 1.2, "median_distance_angstrom": 2.355}}}, "spectrum": {"note": "Near and below the gap it includes the defect states that so fast a quench leaves. There one cell's transition can dominate, and so coarse a mesh can exaggerate it.", "photon_energy_ev": [0.5, 1.0, 1.5, 2.0, 2.5, 3.0, 3.5, 4.0, 4.5], "epsilon_2": [0.0, 0.735, 0.417, 1.643, 4.405, 6.777, 8.133, 8.665, 8.554]}, "each_cells_hse06_gap_between_levels_at_gamma_ev": [1.91, 1.826, 0.417, 1.655, 0.767, null], "hse06_shift_of_the_spectrum_ev": 0.519, "each_cells_refractive_index": [2.697, 2.673, 2.701, 2.714, 2.728, 2.741], "notes_on_the_results": {"why_null": "Values of youngs_modulus_gpa and reuss_lower_bound_on_youngs_modulus_gpa that aren't known to be sound are left out.", "remarks": ["Cell 3 gave no response to a field. As VASP had left it, its gap in r²SCAN is under 0.25 eV, which is too narrow for a finite field.", "HSE06's highest filled and lowest empty levels at Γ may be a defect's.", "HSE06's shift is how much further apart it puts the six levels on each side of the gap, on average, than r²SCAN does.", "Tauc's line is fitted to the cells' mean r²SCAN spectrum of independent electrons, raised by HSE06's shift, where α is 100,000 to 400,000 cm⁻¹.", "The cells that have a spectrum have a mean density of 4.259 g/cm³.", "The index depends on the place and the shape of its cut. With a linear ramp from 0.2 eV below the cut to 0.2 eV above it, in place of the cap, it would be 2.718."]}, "run_times": ["melt and quench on a learned NEP in LAMMPS, and an anneal on PET-MAD-S 1.6, 6 runs (97 to 104 atoms): 1,026 to 1,146 s each on 4 vCPUs (AMD EPYC).", "r²SCAN+rVV10 relaxation in our DFT code, 6 runs (97 to 104 atoms): 126 to 339 s each on 8 vCPUs (AMD EPYC).", "r²SCAN optical spectrum and HSE06 levels in our DFT code, 6 runs (97 to 104 atoms): 139 to 216 s each on 16 vCPUs (AMD EPYC)."]}